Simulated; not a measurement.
{"material": "amorphous Ge₃₁Sb₃₁Se₃₈", "nominal_atomic_percent": {"Ge": 31.0, "Sb": 31.0, "Se": 38.0}, "how_its_cells_were_made": "A learned potential (a NEP) cooled 6 melts of about 100 atoms (starting temperature 1200 K) at 0.7 K/ps, under 0.3 GPa, and another, PET-MAD, annealed them. VASP, in r²SCAN+rVV10 without spin, then relaxed each glass's atoms and volume at 0 K. The melts were cooled under a load, which was chosen to bring six trial glasses near their measured densities. So fast a quench leaves more disorder than a real glass has, and the composition may really crystallise or unmix.", "cell": "Number 5 of 6. One cell's values scatter about the glass's.", "atoms_in_the_cell": {"Ge": 30, "Sb": 30, "Se": 37}, "structure": {"method": "A learned potential's quench, last relaxed in r²SCAN+rVV10 by our DFT code.", "cubic_cell_side_angstrom": 14.094, "positions_angstrom": {"Ge": [[9.41, 11.08, 2.77], [7.55, 2.65, 8.79], [12.42, 11.55, 9.41], [13.87, 13.69, 4.0], [2.76, 8.61, 8.42], [6.82, 4.88, 2.27], [0.78, 5.4, 7.41], [5.9, 1.8, 13.92], [3.09, 8.13, 12.14], [10.23, 7.65, 8.25], [13.93, 1.17, 0.69], [2.83, 2.75, 5.78], [5.33, 3.3, 5.64], [0.62, 1.69, 12.48], [8.25, 9.95, 10.56], [2.5, 10.82, 3.25], [10.19, 0.18, 3.53], [8.48, 7.76, 4.6], [6.43, 9.83, 13.98], [1.32, 10.82, 5.45], [7.29, 1.69, 5.26], [11.39, 2.58, 12.65], [0.55, 6.65, 13.91], [8.5, 1.46, 11.94], [10.39, 9.59, 11.67], [6.86, 13.39, 4.9], [8.08, 7.92, 13.99], [3.65, 13.18, 6.6], [3.09, 7.25, 4.6], [1.71, 1.79, 7.78]], "Sb": [[14.09, 12.7, 1.45], [7.76, 6.61, 8.04], [9.37, 5.3, 5.21], [2.76, 11.29, 13.35], [9.07, 4.12, 12.35], [6.64, 8.73, 6.5], [0.24, 7.76, 9.37], [11.96, 1.46, 9.32], [7.8, 7.32, 10.95], [1.02, 9.71, 11.48], [2.23, 0.75, 4.01], [3.97, 8.99, 0.4], [10.16, 5.07, 2.42], [6.92, 11.71, 12.09], [11.48, 7.58, 1.92], [10.75, 9.18, 4.19], [12.95, 5.3, 2.92], [0.43, 9.12, 2.57], [0.03, 13.63, 9.16], [13.38, 3.4, 10.95], [11.74, 6.55, 6.26], [3.08, 2.7, 12.33], [6.04, 3.99, 12.34], [6.76, 10.52, 2.53], [2.94, 12.98, 1.71], [4.35, 11.5, 10.86], [9.01, 10.04, 7.99], [10.8, 7.07, 10.81], [4.76, 8.72, 10.17], [3.19, 3.96, 0.95]], "Se": [[4.18, 0.45, 12.96], [11.63, 1.9, 0.83], [8.66, 2.03, 3.32], [9.83, 9.7, 14.01], [13.15, 4.88, 0.28], [5.4, 5.63, 0.19], [1.07, 2.5, 2.35], [12.11, 1.17, 4.5], [6.61, 1.18, 10.4], [4.98, 2.38, 1.98], [5.66, 3.83, 7.99], [13.39, 12.07, 5.69], [5.55, 5.37, 4.38], [3.93, 7.12, 6.96], [10.58, 12.9, 1.65], [7.33, 7.48, 2.45], [9.17, 12.53, 4.95], [12.57, 4.4, 7.43], [3.68, 0.47, 8.55], [9.33, 4.0, 9.74], [10.8, 0.44, 11.52], [1.71, 6.93, 1.91], [5.95, 12.28, 6.76], [0.71, 13.54, 11.69], [6.11, 13.06, 2.68], [1.93, 3.89, 9.01], [12.97, 9.59, 8.1], [8.83, 1.63, 7.08], [2.42, 10.97, 7.59], [12.07, 11.26, 11.75], [13.61, 8.71, 13.37], [2.02, 5.92, 12.18], [7.88, 0.54, 0.01], [10.47, 12.24, 8.28], [4.31, 9.58, 4.1], [0.69, 8.47, 5.16], [1.65, 4.64, 5.12]]}}, "density": {"method": "The volume that VASP's r²SCAN+rVV10 gave after the learned potential's quench.", "known_error": "It was about 4% under the measured density in 32 chalcogenide glasses and films.", "g_per_cm3": 5.19}, "thermal_conductivity": {"method": "Calculated by the harmonic theory of Allen and Feldman, in r²SCAN+rVV10 without spin, by our plane-wave PAW DFT code. That relaxed the cell's atoms again at its volume, to 0.003 eV/Å, and found its force constants by perturbation theory, at 300 eV and Γ. They were interpolated to 4×4×4 wavevectors. The long-ranged forces of the Born charges are left out in this cell, where the filled and empty levels at that k-point, which may be a defect's, lie within 0.5 eV, and the levels there are smeared by 0.05 eV. A mode's diffusivity sums its couplings to the others by the heat flux, and we gave that sum's delta function a Gaussian's standard deviation of 0.4 meV, which is four spacings of the lower half of the modes. The modes have Bose–Einstein statistics, and the structure is frozen at every temperature. Anharmonicity, the long free paths of sound waves, any electrons' heat and a film's interfaces are left out.", "known_error": "It usually reads low, and it failed its check on changes. For about 35 chalcogenide glasses and films at room temperature, it gave a median of about 0.75 of the measured value, and 0.6 to 1.15 for eight in ten. Most bulk selenides read about 0.7, as did Ge₂Sb₂Te₅, the best-measured film, while one laboratory's films and two Te-rich glasses mostly read high. It followed the changes among bulk Ge–Ga–Se glasses, but among like tellurides it did worse than assuming none. Other temperatures are unchecked, and many such glasses soften or crystallise below 600 K.", "at_300_k_w_per_m_k": 0.161, "along_x_y_and_z_at_300_k_w_per_m_k": [0.173, 0.147, 0.164], "by_temperature_w_per_m_k": {"100 K": 0.148, "150 K": 0.156, "200 K": 0.159, "250 K": 0.16, "300 K": 0.161, "400 K": 0.162, "500 K": 0.162, "600 K": 0.163}}, "run_times": ["r²SCAN+rVV10 relaxation, perturbation theory and Allen–Feldman sums in our DFT code (97 atoms): 886 s on 16 vCPUs (AMD EPYC)."]}